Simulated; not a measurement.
{"subject": "Diffusion of one Ni adatom on Ni(111) under 3% of biaxial compression", "series": ["Adatoms on Ni(111) under 3% of biaxial compression, in which the adatom changes", "Ni adatoms on Ni(111), under strain, in which the biaxial strain changes"], "substrate": "The cell has Ni₆₄ and one adatom, in 9.75 × 9.75 Å at 60°, and is 22.0 Å high. It was cut from the fcc crystal (a = 3.554 Å in RPBE), with close-packed rows along x, and its lowest 32 atoms are held. In RPBE the slab's moments of over 0.3 μB are all parallel. The clean slab was relaxed in each semilocal method, also from one random shake, which found nothing lower by over 0.02 eV. No other reconstruction was tried, whatever the real face does.", "method": {"RPBE": "Plane-wave PAW in the DFT code, with a cutoff of 420 eV (the middle of a smooth one), 3 × 3 k-points centred on Γ, Gaussian smearing of 0.15 eV extrapolated to zero, and a dipole correction. Spin is collinear, with a free moment. Each site and saddle is converged to 0.03 eV/Å on DFT's own forces, and each saddle's DFT curvature along its path is negative or nearly zero, unless a doubt says otherwise. Forces had an SCF tolerance of 1e-6 eV an atom, which is looser than the default. Each energy had the default, and the program's search for lower electronic states. In a magnetic slab that search keeps the order of the slab's moments.", "r²SCAN+rVV10": "Converged in the same way at its own lattice constant (-2.5%), with a cutoff of 510 eV. Its points began at RPBE's, and it had no search of its own for other sites or paths.", "search": "The learned potential PET-OMat-S v1.0.0, corrected to this case's 12 RPBE points, proposed the structures. From 6 unlike places it found 2 sites and traced 1 path between sites, and 4 exchanges with one surface atom, of which DFT followed the lowest if it came within about 0.6 eV of the hops. Every energy here is DFT's, but which sites a saddle joins, and the stability of each point in other directions, rest on that corrected potential.", "left_out": "The energies have no zero-point or thermal part, and no spin–orbit coupling. The cell is neutral, and the surface has no defects but those named."}, "known_errors": ["No measurement on a strained, capped, alloyed or partly covered metal was compared. Against 87 measured barriers on flat faces, mostly of metals, r²SCAN+rVV10's median error is 26% (0.08 eV), more often too high than too low, which misses our mark of 20%. Between cases that share an adatom or a substrate and differ by over 0.1 eV, it has the right order in 169 of 186 pairs, with a mean error of 47% of the mean difference. The measurements have errors too, and those of different laboratories sometimes differ severalfold. On the 67 that all three have, the median errors are 25% in r²SCAN+rVV10, 26% in PBEsol and 19% in RPBE.", "Against 26 measured adsorption energies of metal atoms, nearly all on metals, r²SCAN+rVV10's median error is 26% (0.53 eV; always guessing the measured median gives 15%), and it binds too strongly in 21. That misses our mark of 10%.", "A harder search from other starts, begun on another potential, was made for 24 random cases of this sort. It changed none of 31 barriers by over 0.03 eV, and 2 more had a value in only one of the searches. Rearranged structures are only met by chance, and it met one over 0.1 eV below the usual search's lowest in 1 of those cases. In one its lowest site was 1.6 eV (20%) higher.", "In 15 random cases on flat metals, two more layers with a finer k-mesh and more vacuum changed barriers by a mean of 0.01 eV (2% of their mean size) and at most 0.03 eV, and adsorption energies by a mean of 0.04 eV (1% or less of their mean size) and at most 0.14 eV. In 1 case the larger cell gave no barrier. In one more the two cells' lowest sites were unlike structures, 2.8 eV apart.", "In 11 random cases on flat metals, a wider cell changed barriers by a mean of 0.01 eV (3% of their mean size) and at most 0.07 eV, and adsorption energies by a mean of 0.04 eV (1% of their mean size) and at most 0.11 eV. In one more the two cells' lowest sites were unlike structures, 1.1 eV apart."], "meanings": "An adsorption energy is from the clean slab and the free atom, and is negative where the atom binds. A barrier for hopping is the highest saddle on the lowest route that was found from the adatom's lowest site to a copy of it, less that site's energy. A structure counts as rearranged, and not as a site, if an atom of the slab has left its place, or if the adatom lies over 2 Å below where it would touch the slab from above (by covalent radii).", "energies_eV": {"barrier for hopping, in the easiest direction": {"RPBE": 0.081, "r²SCAN+rVV10": 0.098}, "adsorption energy": {"RPBE": -3.118, "r²SCAN+rVV10": -3.579}}, "rates_per_second": {"about": "At 25, 100, 250 and 400 °C, for crossing one copy of that saddle from the site that its barrier counts from, by transition-state theory with no tunnelling or recrossing. Every method takes RPBE's prefactors, which treat the adatom alone, on a held slab, as a quantum harmonic oscillator. The prefactors haven't been checked against measurements, and an error of 0.1 eV in a barrier changes a rate 49-fold at 25 °C and 5.6-fold at 400 °C.", "hopping, in the easiest direction": {"prefactor": "2.3e12, 2.3e12, 2.3e12, 2.3e12 (from vibrations of 2.9, 2.9 and 6.4 THz at the site, and 3.8 and 6.5 THz across the saddle)", "RPBE": "9.8e10, 1.8e11, 3.8e11, 5.6e11", "r²SCAN+rVV10": "5.0e10, 1.1e11, 2.6e11, 4.2e11"}}, "routes_in_RPBE": {"barrier for hopping, in the easiest direction": "Routes of this height span the whole plane. On the corrected potential one of them has 2 moves, of 1.4 and 1.4 Å, and advances by (-1.2, 2.1) Å."}, "sites_and_saddles_in_RPBE": {"lowest site": {"place": "an fcc hollow (above no atom of the second layer)", "nearest_neighbours_A": "3 Ni at 2.32", "height_over_the_clean_slab's_outermost_atom_A": 1.85, "most_displaced_atom_of_the_slab": "Ni, by 0.03 Å", "adatom's_Bader_charge_e": 0.11, "adatom's_Hirshfeld_moment_muB_along_the_top_layer's": 0.9, "change_in_the_work_function_eV": -0.54, "atoms_around_the_adatom_A": "Ni 0.00 0.00 0.00; Ni 0.00 1.43 -1.83; Ni -1.24 -0.72 -1.83; Ni 1.24 -0.72 -1.83; Ni -2.44 1.41 -1.82; Ni 2.44 1.41 -1.82; Ni 0.00 -2.82 -1.82; Ni -3.66 -0.71 -1.85; Ni -1.22 3.52 -1.85; Ni -1.22 0.70 -3.92; Ni 1.22 3.52 -1.85; Ni -2.44 -2.82 -1.85; Ni 1.22 0.70 -3.92; Ni 0.00 -1.41 -3.92; Ni 2.44 -2.82 -1.85; Ni 3.66 -0.71 -1.85"}, "saddle of the hop": {"energy_over_the_lowest_site_eV": 0.081, "place": "a bridge", "nearest_neighbours_A": "2 Ni at 2.27, 1 Ni at 2.67, 1 Ni at 2.70", "height_over_the_clean_slab's_outermost_atom_A": 1.82, "most_displaced_atom_of_the_slab": "Ni, by 0.13 Å", "adatom's_Bader_charge_e": 0.11, "adatom's_Hirshfeld_moment_muB_along_the_top_layer's": 0.89, "change_in_the_work_function_eV": -0.51, "adatom's_rough_share_of_the_motion_along_the_path": 0.95, "atoms_around_the_adatom_A": "Ni 0.00 0.00 0.00; Ni -1.27 0.01 -1.88; Ni 1.27 0.01 -1.88; Ni 0.00 -2.05 -1.71; Ni 0.00 2.08 -1.71; Ni -2.45 -2.10 -1.82; Ni 2.45 -2.10 -1.82; Ni -2.45 2.13 -1.82; Ni 2.45 2.13 -1.82; Ni 0.00 -0.69 -3.91; Ni -3.67 0.01 -1.84; Ni 3.67 0.01 -1.84"}, "other site 1": {"energy_over_the_lowest_site_eV": 0.015, "place": "an hcp hollow (above an atom of the second layer)", "nearest_neighbours_A": "2 Ni at 2.32, 1 Ni at 2.33", "height_over_the_clean_slab's_outermost_atom_A": 1.85, "most_displaced_atom_of_the_slab": "Ni, by 0.03 Å", "adatom's_Bader_charge_e": 0.12, "adatom's_Hirshfeld_moment_muB_along_the_top_layer's": 0.91, "change_in_the_work_function_eV": -0.54, "atoms_around_the_adatom_A": "Ni 0.00 0.00 0.00; Ni -1.24 0.71 -1.83; Ni 1.24 0.71 -1.83; Ni 0.00 -1.43 -1.83; Ni 0.00 2.81 -1.83; Ni -2.44 -1.41 -1.83; Ni 2.44 -1.41 -1.83; Ni 0.00 0.00 -3.93; Ni -2.44 2.81 -1.85; Ni 2.44 2.81 -1.85; Ni -3.66 0.70 -1.85; Ni 3.66 0.70 -1.85; Ni -1.22 -3.53 -1.85; Ni 1.22 -3.53 -1.85"}}, "clean_surface": {"work_function_eV": {"RPBE": 4.99, "r²SCAN+rVV10": 5.09}, "top_layer's_d_band_centre_from_the_Fermi_level_eV": {"RPBE": {"Ni": -1.49}}, "largest_Hirshfeld_moment_of_an_atom_muB": {"RPBE": 0.68, "r²SCAN+rVV10": 0.79}}, "free_atom": {"moment_muB": {"RPBE": 2.0, "r²SCAN+rVV10": 2.0}}, "run_times": ["r²SCAN+rVV10 relaxation of a bulk metal in the DFT code (1 atoms): 9 s on 8 vCPUs (AMD EPYC).", "r²SCAN+rVV10 relaxation of a clean slab (64 atoms): 324 s on 16 vCPUs (AMD EPYC).", "RPBE relaxation of a bulk metal in the DFT code (1 atoms): 8 s on 8 vCPUs (AMD EPYC).", "RPBE relaxation of a clean slab, 2 runs (64 atoms): 49 to 892 s each on 16 vCPUs (Intel Xeon 6975P-C).", "search for sites and paths on the learned potential PET-OMat-S v1.0.0 (65 atoms): 100 s on 8 vCPUs (Intel Xeon).", "RPBE single points that steer the search in the DFT code, 3 runs (65 atoms): 59 to 112 s each on 16 vCPUs (AMD EPYC).", "search for sites and paths on the learned potential PET-OMat-S v1.0.0, corrected to the DFT points so far, 2 runs (65 atoms): 96 to 131 s each on 8 vCPUs (AMD EPYC).", "RPBE points that settle a minimum, and its search for lower states, in the DFT code, 2 runs (65 atoms): 178 to 249 s each on 16 vCPUs (AMD EPYC, Intel Xeon).", "RPBE points that settle a saddle, and its search for lower states, in the DFT code (65 atoms): 337 s on 16 vCPUs (AMD EPYC).", "RPBE single point of a clean slab, with the search for lower states, in the DFT code (64 atoms): 245 s on 16 vCPUs (AMD EPYC 9755).", "RPBE states of a free atom in the DFT code (1 atoms): 18 s on 8 vCPUs (AMD EPYC).", "RPBE single points for the adatom's vibrations in the DFT code, 2 runs (65 atoms): 281 to 410 s each on 16 vCPUs (AMD EPYC).", "r²SCAN+rVV10 single point of a clean slab, with the search for lower states, in the DFT code (64 atoms): 583 s on 16 vCPUs (AMD EPYC 9755).", "r²SCAN+rVV10 states of a free atom in the DFT code (1 atoms): 150 s on 8 vCPUs (AMD EPYC).", "r²SCAN+rVV10 points that settle a minimum, and its search for lower states, in the DFT code, 2 runs (65 atoms): 550 to 706 s each on 16 vCPUs (AMD EPYC, Intel Xeon).", "r²SCAN+rVV10 points that settle a saddle, and its search for lower states, in the DFT code (65 atoms): 1,892 s on 16 vCPUs (AMD EPYC)."]}